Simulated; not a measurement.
{"formula": "Na2BeGeO4", "space_group": "P2_1/c", "property": "infrared spectrum", "method": {"name": "r²SCAN, from the harmonic vibrations at Γ and the Born charges", "program": "dft", "known_error": "In our tests of r²SCAN on 200 measured infrared and Raman lines of 41 crystals, half of the frequencies were within 1.6% and nine in ten within 7%, soft ones worst, but no intensity was compared with a measurement."}, "notes": ["By symmetry, the optical modes are 24Ag + 24Bg, seen in Raman spectra alone; and 23Au + 22Bu, seen in infrared spectra alone.", "Only a few kinds of bond are examined in naming a mode's motion, so it may also stretch others.", "The lines are at their harmonic, transverse frequencies. Stability away from Γ wasn't calculated. Intensities are areas, averaged over directions and for a mole of the formula as it's written. A relative one has the largest as 100, and is null where symmetry forbids the line. Brackets give the direction of the field that is absorbed. Only the main shares of the kinetic energy are given.", "The remaining notes are on the crystal's structure and ground state.", "The gap in r²SCAN is typically 20 to 30% too narrow, by our tests."], "caution": "Some of these results are doubtful; see the notes after them.", "values": {"infrared_active_lines": 45, "strongest_line_cm-1": 765, "its_intensity_km_per_mol": 564, "total_intensity_km_per_mol": 4221, "highest_polar_longitudinal_frequency_cm-1": 988, "lines": [{"frequency_cm-1": 90, "symmetry": "Au (∥ b)", "relative_intensity": 0, "raman_active": false, "kinetic_energy": "Na 47%, O 34%, Ge 16%"}, {"frequency_cm-1": 104, "symmetry": "Bg", "relative_intensity": null, "raman_active": true, "kinetic_energy": "O 43%, Ge 30%, Na 25%"}, {"frequency_cm-1": 105, "symmetry": "Ag", "relative_intensity": null, "raman_active": true, "kinetic_energy": "Ge 37%, Na 31%, O 29%"}, {"frequency_cm-1": 111, "symmetry": "Bu (⊥ b)", "relative_intensity": 0, "raman_active": false, "kinetic_energy": "Ge 35%, O 32%, Na 29%"}, {"frequency_cm-1": 117, "symmetry": "Au (∥ b)", "relative_intensity": 0, "raman_active": false, "kinetic_energy": "Na 58%, O 28%"}, {"frequency_cm-1": 124, "symmetry": "Ag", "relative_intensity": null, "raman_active": true, "kinetic_energy": "Na 68%, Ge 17%"}, {"frequency_cm-1": 131, "symmetry": "Bg", "relative_intensity": null, "raman_active": true, "kinetic_energy": "Na 64%, O 23%"}, {"frequency_cm-1": 135, "symmetry": "Au (∥ b)", "relative_intensity": 0, "raman_active": false, "kinetic_energy": "Ge 41%, Na 37%, O 20%"}, {"frequency_cm-1": 142, "symmetry": "Ag", "relative_intensity": null, "raman_active": true, "kinetic_energy": "Na 48%, Ge 28%, O 25%"}, {"frequency_cm-1": 152, "symmetry": "Bg", "relative_intensity": null, "raman_active": true, "kinetic_energy": "Na 84%"}, {"frequency_cm-1": 153, "symmetry": "Bu (⊥ b)", "relative_intensity": 21, "raman_active": false, "kinetic_energy": "Na 76%"}, {"frequency_cm-1": 158, "symmetry": "Ag", "relative_intensity": null, "raman_active": true, "kinetic_energy": "Na 49%, Ge 26%, O 24%"}, {"frequency_cm-1": 159, "symmetry": "Bu (⊥ b)", "relative_intensity": 2, "raman_active": false, "kinetic_energy": "Na 72%, Ge 17%"}, {"frequency_cm-1": 164, "symmetry": "Bg", "relative_intensity": null, "raman_active": true, "kinetic_energy": "Ge 49%, O 25%, Na 24%"}, {"frequency_cm-1": 169, "symmetry": "Au (∥ b)", "relative_intensity": 10, "raman_active": false, "kinetic_energy": "Na 79%"}, {"frequency_cm-1": 169, "symmetry": "Bu (⊥ b)", "relative_intensity": 0, "raman_active": false, "kinetic_energy": "Na 85%"}, {"frequency_cm-1": 178, "symmetry": "Bg", "relative_intensity": null, "raman_active": true, "kinetic_energy": "Na 36%, Ge 35%, O 27%"}, {"frequency_cm-1": 181, "symmetry": "Au (∥ b)", "relative_intensity": 2, "raman_active": false, "kinetic_energy": "Na 57%, Ge 28%, O 15%"}, {"frequency_cm-1": 184, "symmetry": "Bg", "relative_intensity": null, "raman_active": true, "kinetic_energy": "Na 78%"}, {"frequency_cm-1": 190, "symmetry": "Ag", "relative_intensity": null, "raman_active": true, "kinetic_energy": "Na 54%, O 34%"}, {"frequency_cm-1": 190, "symmetry": "Ag", "relative_intensity": null, "raman_active": true, "kinetic_energy": "Na 58%, O 23%, Ge 18%"}, {"frequency_cm-1": 194, "symmetry": "Bu (⊥ b)", "relative_intensity": 2, "raman_active": false, "kinetic_energy": "O 57%, Na 41%"}, {"frequency_cm-1": 197, "symmetry": "Au (∥ b)", "relative_intensity": 9, "raman_active": false, "kinetic_energy": "Na 83%"}, {"frequency_cm-1": 203, "symmetry": "Bu (⊥ b)", "relative_intensity": 0, "raman_active": false, "kinetic_energy": "Na 71%, O 27%"}, {"frequency_cm-1": 209, "symmetry": "Ag", "relative_intensity": null, "raman_active": true, "kinetic_energy": "Na 75%, O 18%"}, {"frequency_cm-1": 209, "symmetry": "Bg", "relative_intensity": null, "raman_active": true, "kinetic_energy": "Na 59%, O 30%"}, {"frequency_cm-1": 212, "symmetry": "Au (∥ b)", "relative_intensity": 8, "raman_active": false, "kinetic_energy": "O 61%, Na 32%"}, {"frequency_cm-1": 214, "symmetry": "Ag", "relative_intensity": null, "raman_active": true, "kinetic_energy": "Na 72%"}, {"frequency_cm-1": 222, "symmetry": "Bg", "relative_intensity": null, "raman_active": true, "kinetic_energy": "Na 61%, O 31%"}, {"frequency_cm-1": 236, "symmetry": "Ag", "relative_intensity": null, "raman_active": true, "kinetic_energy": "O 72%, Na 19%"}, {"frequency_cm-1": 238, "symmetry": "Bu (⊥ b)", "relative_intensity": 8, "raman_active": false, "kinetic_energy": "O 74%, Na 18%"}, {"frequency_cm-1": 239, "symmetry": "Bg", "relative_intensity": null, "raman_active": true, "kinetic_energy": "O 46%, Na 43%"}, {"frequency_cm-1": 240, "symmetry": "Au (∥ b)", "relative_intensity": 0, "raman_active": false, "kinetic_energy": "Na 51%, O 44%"}, {"frequency_cm-1": 256, "symmetry": "Au (∥ b)", "relative_intensity": 0, "raman_active": false, "kinetic_energy": "O 37%, Na 35%, Ge 22%"}, {"frequency_cm-1": 267, "symmetry": "Bu (⊥ b)", "relative_intensity": 0, "raman_active": false, "kinetic_energy": "Na 54%, O 42%"}, {"frequency_cm-1": 272, "symmetry": "Bu (⊥ b)", "relative_intensity": 12, "raman_active": false, "kinetic_energy": "Na 70%, Ge 17%"}, {"frequency_cm-1": 276, "symmetry": "Ag", "relative_intensity": null, "raman_active": true, "kinetic_energy": "O 75%, Ge 16%"}, {"frequency_cm-1": 278, "symmetry": "Au (∥ b)", "relative_intensity": 1, "raman_active": false, "kinetic_energy": "O 66%, Na 29%"}, {"frequency_cm-1": 281, "symmetry": "Ag", "relative_intensity": null, "raman_active": true, "kinetic_energy": "Na 49%, O 47%"}, {"frequency_cm-1": 284, "symmetry": "Bg", "relative_intensity": null, "raman_active": true, "kinetic_energy": "Na 46%, O 33%, Ge 21%"}, {"frequency_cm-1": 290, "symmetry": "Bg", "relative_intensity": null, "raman_active": true, "kinetic_energy": "Na 55%, O 37%"}, {"frequency_cm-1": 293, "symmetry": "Ag", "relative_intensity": null, "raman_active": true, "kinetic_energy": "Na 55%, O 31%"}, {"frequency_cm-1": 294, "symmetry": "Bu (⊥ b)", "relative_intensity": 5, "raman_active": false, "kinetic_energy": "O 72%, Na 21%"}, {"frequency_cm-1": 303, "symmetry": "Au (∥ b)", "relative_intensity": 7, "raman_active": false, "kinetic_energy": "O 62%, Na 30%"}, {"frequency_cm-1": 307, "symmetry": "Bg", "relative_intensity": null, "raman_active": true, "kinetic_energy": "O 85%"}, {"frequency_cm-1": 326, "symmetry": "Bu (⊥ b)", "relative_intensity": 22, "raman_active": false, "kinetic_energy": "O 73%, Ge 21%"}, {"frequency_cm-1": 331, "symmetry": "Ag", "relative_intensity": null, "raman_active": true, "kinetic_energy": "O 70%, Ge 23%"}, {"frequency_cm-1": 336, "symmetry": "Au (∥ b)", "relative_intensity": 2, "raman_active": false, "kinetic_energy": "O 69%, Na 18%"}, {"frequency_cm-1": 356, "symmetry": "Au (∥ b)", "relative_intensity": 2, "raman_active": false, "kinetic_energy": "O 71%"}, {"frequency_cm-1": 356, "symmetry": "Bg", "relative_intensity": null, "raman_active": true, "kinetic_energy": "O 73%, Ge 20%"}, {"frequency_cm-1": 359, "symmetry": "Ag", "relative_intensity": null, "raman_active": true, "kinetic_energy": "O 67%, Ge 20%"}, {"frequency_cm-1": 365, "symmetry": "Bg", "relative_intensity": null, "raman_active": true, "kinetic_energy": "O 75%"}, {"frequency_cm-1": 374, "symmetry": "Bu (⊥ b)", "relative_intensity": 20, "raman_active": false, "kinetic_energy": "O 67%, Ge 18%"}, {"frequency_cm-1": 391, "symmetry": "Au (∥ b)", "relative_intensity": 10, "raman_active": false, "kinetic_energy": "O 68%, Ge 20%"}, {"frequency_cm-1": 394, "symmetry": "Bu (⊥ b)", "relative_intensity": 20, "raman_active": false, "kinetic_energy": "O 70%, Ge 23%"}, {"frequency_cm-1": 401, "symmetry": "Ag", "relative_intensity": null, "raman_active": true, "kinetic_energy": "O 89%"}, {"frequency_cm-1": 410, "symmetry": "Au (∥ b)", "relative_intensity": 30, "raman_active": false, "kinetic_energy": "O 72%"}, {"frequency_cm-1": 416, "symmetry": "Bg", "relative_intensity": null, "raman_active": true, "kinetic_energy": "O 82%"}, {"frequency_cm-1": 427, "symmetry": "Bu (⊥ b)", "relative_intensity": 3, "raman_active": false, "kinetic_energy": "O 83%"}, {"frequency_cm-1": 480, "symmetry": "Bg", "relative_intensity": null, "raman_active": true, "kinetic_energy": "O 86%"}, {"frequency_cm-1": 487, "symmetry": "Bu (⊥ b)", "relative_intensity": 15, "raman_active": false, "kinetic_energy": "O 83%, Ge 16%"}, {"frequency_cm-1": 491, "symmetry": "Ag", "relative_intensity": null, "raman_active": true, "kinetic_energy": "O 90%"}, {"frequency_cm-1": 500, "symmetry": "Bg", "relative_intensity": null, "raman_active": true, "kinetic_energy": "O 95%"}, {"frequency_cm-1": 505, "symmetry": "Au (∥ b)", "relative_intensity": 7, "raman_active": false, "kinetic_energy": "O 89%"}, {"frequency_cm-1": 523, "symmetry": "Ag", "relative_intensity": null, "raman_active": true, "kinetic_energy": "O 88%"}, {"frequency_cm-1": 558, "symmetry": "Ag", "relative_intensity": null, "raman_active": true, "kinetic_energy": "Be 89%", "motion": "stretches Be–O"}, {"frequency_cm-1": 559, "symmetry": "Bg", "relative_intensity": null, "raman_active": true, "kinetic_energy": "Be 88%", "motion": "stretches Be–O"}, {"frequency_cm-1": 650, "symmetry": "Bu (⊥ b)", "relative_intensity": 14, "raman_active": false, "kinetic_energy": "Be 55%, O 38%"}, {"frequency_cm-1": 664, "symmetry": "Au (∥ b)", "relative_intensity": 15, "raman_active": false, "kinetic_energy": "Be 61%, O 30%"}, {"frequency_cm-1": 680, "symmetry": "Bu (⊥ b)", "relative_intensity": 38, "raman_active": false, "kinetic_energy": "Be 77%, O 21%", "motion": "stretches Be–O"}, {"frequency_cm-1": 684, "symmetry": "Au (∥ b)", "relative_intensity": 39, "raman_active": false, "kinetic_energy": "O 55%, Be 41%", "motion": "stretches Be–O"}, {"frequency_cm-1": 687, "symmetry": "Bg", "relative_intensity": null, "raman_active": true, "kinetic_energy": "O 58%, Be 36%"}, {"frequency_cm-1": 695, "symmetry": "Ag", "relative_intensity": null, "raman_active": true, "kinetic_energy": "O 53%, Be 34%"}, {"frequency_cm-1": 705, "symmetry": "Bu (⊥ b)", "relative_intensity": 22, "raman_active": false, "kinetic_energy": "O 52%, Be 43%"}, {"frequency_cm-1": 715, "symmetry": "Ag", "relative_intensity": null, "raman_active": true, "kinetic_energy": "O 52%, Be 37%"}, {"frequency_cm-1": 717, "symmetry": "Bg", "relative_intensity": null, "raman_active": true, "kinetic_energy": "O 47%, Be 39%"}, {"frequency_cm-1": 733, "symmetry": "Au (∥ b)", "relative_intensity": 41, "raman_active": false, "kinetic_energy": "O 65%, Be 21%"}, {"frequency_cm-1": 759, "symmetry": "Bu (⊥ b)", "relative_intensity": 96, "raman_active": false, "kinetic_energy": "O 78%"}, {"frequency_cm-1": 765, "symmetry": "Bu (⊥ b)", "relative_intensity": 100, "raman_active": false, "kinetic_energy": "O 78%"}, {"frequency_cm-1": 767, "symmetry": "Au (∥ b)", "relative_intensity": 3, "raman_active": false, "kinetic_energy": "O 82%, Ge 16%"}, {"frequency_cm-1": 775, "symmetry": "Au (∥ b)", "relative_intensity": 49, "raman_active": false, "kinetic_energy": "O 86%"}, {"frequency_cm-1": 779, "symmetry": "Bg", "relative_intensity": null, "raman_active": true, "kinetic_energy": "O 77%, Ge 16%"}, {"frequency_cm-1": 780, "symmetry": "Bu (⊥ b)", "relative_intensity": 31, "raman_active": false, "kinetic_energy": "O 90%"}, {"frequency_cm-1": 786, "symmetry": "Ag", "relative_intensity": null, "raman_active": true, "kinetic_energy": "O 86%"}, {"frequency_cm-1": 804, "symmetry": "Ag", "relative_intensity": null, "raman_active": true, "kinetic_energy": "O 53%, Be 45%", "motion": "stretches Be–O"}, {"frequency_cm-1": 809, "symmetry": "Bg", "relative_intensity": null, "raman_active": true, "kinetic_energy": "O 58%, Be 39%", "motion": "stretches Be–O"}, {"frequency_cm-1": 810, "symmetry": "Ag", "relative_intensity": null, "raman_active": true, "kinetic_energy": "O 51%, Be 47%", "motion": "stretches Be–O"}, {"frequency_cm-1": 823, "symmetry": "Au (∥ b)", "relative_intensity": 13, "raman_active": false, "kinetic_energy": "Be 67%, O 33%", "motion": "stretches Be–O"}, {"frequency_cm-1": 873, "symmetry": "Au (∥ b)", "relative_intensity": 0, "raman_active": false, "kinetic_energy": "O 61%, Be 39%", "motion": "stretches Be–O"}, {"frequency_cm-1": 882, "symmetry": "Ag", "relative_intensity": null, "raman_active": true, "kinetic_energy": "O 84%"}, {"frequency_cm-1": 889, "symmetry": "Bg", "relative_intensity": null, "raman_active": true, "kinetic_energy": "O 83%"}, {"frequency_cm-1": 906, "symmetry": "Bg", "relative_intensity": null, "raman_active": true, "kinetic_energy": "O 54%, Be 42%", "motion": "stretches Be–O"}, {"frequency_cm-1": 912, "symmetry": "Bu (⊥ b)", "relative_intensity": 69, "raman_active": false, "kinetic_energy": "Be 52%, O 48%", "motion": "stretches Be–O"}]}, "structure": {"cell": {"a": 7.221, "b": 4.996, "c": 10.088, "beta": 90.29}, "sites": [["Na", "4e", 0.0009, 0.2096, 0.3906], ["Na", "4e", 0.2606, 0.6844, 0.3627], ["Be", "4e", 0.4995, 0.6566, 0.0871], ["Ge", "4e", 0.279, 0.1557, 0.1601], ["O", "4e", 0.0517, 0.2379, 0.1222], ["O", "4e", 0.3123, 0.6882, 0.6269], ["O", "4e", 0.3142, 0.218, 0.3306], ["O", "4e", 0.4545, 0.171, 0.5747]], "relaxed_in": "r²SCAN", "starting_structure": "a calculated one from the Materials Project"}, "ground_state": {"method": "r²SCAN", "program": "dft", "energy_above_hull_meV_per_atom": 0, "magnetic_order": "none"}, "notes_on_the_results": {"notes": ["The second strongest line, at 759 cm⁻¹, is 96% as strong as the strongest, so a small error could make them change places.", "The Born charges, as means over directions and each element's atoms, are 1.05 for Na, 1.89 for Be, 2.96 for Ge and −1.74 for O. A line's dipole needn't follow from the mean Born charges, since their principal values run from −2.55 to −1.23 for O."]}, "run_times": {"this_property": ["r²SCAN DFPT Γ-point phonons, permittivity and Born charges with their ground state (32 atoms, 32 k-points, further k-points of its own for the field's response): 74 s on 16 vCPUs (AMD EPYC)."]}}